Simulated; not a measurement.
{"formula": "Sr3NiIrO6", "space_group": "R-3c", "property": "phonon spectrum", "method": {"name": "harmonic phonons by finite displacements in r²SCAN+U", "program": "The DFT code for the forces and phonopy 4.13 for the interpolation, with our own scripts for the force constants and sums", "known_error": "In our tests on crystals that r²SCAN makes magnetic metals, the highest optical frequency at Γ, without any longitudinal shift, was typically 4% from the measured one and at worst 19% (12 crystals), but it gave a stable ferromagnet (hcp Co) a large imaginary mode in two programs."}, "notes": ["The force constants are from frozen waves at 6 distinct wavevectors, on a superlattice that is at least 13 Å across.", "The k-mesh stands for a supercell 37 Å across, and not the 48 or more that we aim at in a metal, to keep within our limits on one calculation's memory and time.", "Its magnetic state has less symmetry than its space group, as has any distortion that comes with it, which can split modes, and where it makes two kinds of one named point, the softer is listed.", "The sums over the modes are given whether or not the crystal survives to each temperature, and leave out anharmonicity, thermal expansion and the spins' part.", "The forces are those of its calculated ferrimagnetic order at 0 K.", "The k-points can move a metal's low modes far: in our tests a denser mesh raised one by half in one metal, and made a large imaginary one real in another.", "An instability that the Fermi surface causes between the calculated wavevectors could be missed, as could a weak one to a uniform strain.", "The Debye temperature is that of a Debye spectrum with the same mean frequency, and can lie far from the usual one, which rests on the sound waves.", "The dispersion's lines are in the reciprocal axes of the conventional cell, and run from Γ up to the wave that doubles the primitive cell. A point with * is interpolated, which is least sure for the lowest branches, and can make a real mode imaginary. The moments make some equivalent directions unlike. Each line is only one of those, and its indices don't say which. Without the LO–TO splitting, its longitudinal modes may be too low at ζ = 0, and any interpolated point is less sure.", "Wavevectors q are in the reciprocal axes of the conventional cell.", "The values leave out spin–orbit coupling.", "The remaining notes are on the crystal's structure and ground state.", "The ground state's two gaps alone don't show whether spin–orbit coupling has inverted the bands.", "The magnetic orders were compared without spin–orbit coupling, which is strong on Ir, and can change which is lowest.", "r²SCAN+U can choose the wrong magnetic order, or give one to a crystal that really has none."], "caution": "Some of these results are doubtful; see the notes after them.", "structure": {"cell": {"a": 9.587, "c": 11.2}, "sites": [["Sr", "18e", 0.3641, 0, 0.25], ["Ni", "6a", 0, 0, 0.25], ["Ir", "6b", 0, 0, 0], ["O", "36f", 0.0247, 0.1735, 0.3856]], "relaxed_in": "r²SCAN+U (U = 2.4 eV on Ni)", "starting_structure": "a calculated one from the Materials Project"}, "values": {"has_imaginary_modes": false, "highest_frequency_cm-1": 655, "optical_frequencies_at_gamma_cm-1": [90, 102, 106, 112, 114, 117, 120, 121, 123, 128, 128, 129, 130, 144, 150, 156, 159, 160, 163, 166, 170, 182, 186, 187, 188, 190, 193, 197, 215, 218, 221, 244, 245, 274, 290, 292, 298, 299, 310, 316, 336, 340, 345, 368, 368, 380, 383, 383, 390, 418, 465, 512, 518, 522, 555, 556, 559, 559, 565, 568, 587, 608, 655], "frequencies_at_zone_boundary_cm-1": {"q = (1/2, 0, 1/2)": [64, 69, 78, 79, 101, 103, 110, 111, 111, 117, 118, 124, 130, 130, 135, 136, 141, 143, 144, 146, 155, 156, 168, 174, 179, 181, 185, 191, 192, 192, 199, 204, 225, 227, 239, 246, 291, 294, 294, 303, 307, 307, 330, 336, 340, 345, 358, 364, 374, 380, 388, 389, 442, 443, 517, 520, 532, 537, 560, 560, 566, 568, 581, 594, 625, 626], "q = (0, 1/2, 1)": [70, 75, 83, 92, 92, 93, 104, 110, 110, 111, 115, 121, 128, 129, 142, 144, 148, 148, 150, 156, 156, 162, 164, 168, 169, 171, 180, 183, 188, 200, 207, 213, 221, 226, 227, 259, 272, 287, 293, 299, 309, 318, 329, 338, 339, 349, 354, 366, 382, 387, 388, 398, 421, 447, 524, 532, 538, 549, 549, 557, 559, 564, 599, 602, 614, 619], "q = (0, 0, 3/2)": [91, 91, 97, 97, 107, 107, 112, 112, 115, 115, 116, 116, 120, 120, 127, 127, 146, 146, 154, 154, 163, 163, 169, 169, 173, 173, 182, 182, 184, 184, 199, 199, 211, 211, 237, 237, 297, 297, 304, 304, 311, 311, 332, 332, 343, 343, 351, 351, 384, 384, 393, 393, 438, 438, 534, 534, 552, 552, 553, 553, 575, 575, 595, 595, 603, 603]}, "dispersion_cm-1": {"(ζ, 0, 0)": {"ζ = 0": [0, 0, 0, 90, 102, 106, 112, 114, 117, 120, 121, 123, 128, 128, 129, 130, 144, 150, 156, 159, 160, 163, 166, 170, 182, 186, 187, 188, 190, 193, 197, 215, 218, 221, 244, 245, 274, 290, 292, 298, 299, 310, 316, 336, 340, 345, 368, 368, 380, 383, 383, 390, 418, 465, 512, 518, 522, 555, 556, 559, 559, 565, 568, 587, 608, 655], "ζ = 3/4*": [69, 74, 79, 85, 91, 105, 109, 111, 115, 118, 119, 122, 122, 128, 139, 140, 146, 147, 150, 155, 157, 160, 162, 171, 173, 181, 182, 184, 187, 193, 210, 211, 218, 225, 225, 255, 276, 285, 290, 303, 305, 314, 332, 333, 340, 355, 358, 363, 379, 389, 394, 395, 422, 447, 525, 529, 544, 544, 555, 556, 561, 569, 588, 594, 619, 623], "ζ = 3/2": [70, 76, 79, 96, 96, 102, 103, 104, 110, 115, 119, 124, 125, 132, 136, 141, 142, 143, 151, 153, 159, 161, 167, 168, 169, 172, 180, 184, 195, 196, 199, 221, 222, 225, 241, 241, 268, 282, 305, 305, 306, 317, 327, 330, 345, 350, 359, 367, 371, 380, 393, 398, 420, 450, 513, 518, 543, 554, 555, 558, 575, 578, 578, 593, 614, 620]}, "(ζ, ζ, 0)": {"ζ = 0": [0, 0, 0, 90, 102, 106, 112, 114, 117, 120, 121, 123, 128, 128, 129, 130, 144, 150, 156, 159, 160, 163, 166, 170, 182, 186, 187, 188, 190, 193, 197, 215, 218, 221, 244, 245, 274, 290, 292, 298, 299, 310, 316, 336, 340, 345, 368, 368, 380, 383, 383, 390, 418, 465, 512, 518, 522, 555, 556, 559, 559, 565, 568, 587, 608, 655], "ζ = 1/3*": [54, 65, 84, 94, 96, 97, 105, 107, 112, 115, 117, 123, 129, 133, 133, 138, 141, 144, 150, 153, 160, 163, 169, 169, 173, 176, 181, 185, 190, 198, 206, 215, 221, 225, 226, 252, 277, 288, 295, 301, 306, 310, 329, 334, 341, 348, 361, 364, 378, 387, 389, 395, 421, 452, 523, 529, 535, 541, 552, 560, 561, 566, 585, 598, 613, 634], "ζ = 1/2": [70, 75, 83, 92, 92, 93, 104, 110, 110, 111, 115, 121, 128, 129, 142, 144, 148, 148, 150, 156, 156, 162, 164, 168, 169, 171, 180, 183, 188, 200, 207, 213, 221, 226, 227, 259, 272, 287, 293, 299, 309, 318, 329, 338, 339, 349, 354, 366, 382, 387, 388, 398, 421, 447, 524, 532, 538, 549, 549, 557, 559, 564, 599, 602, 614, 619]}, "(0, 0, ζ)": {"ζ = 0": [0, 0, 0, 90, 102, 106, 112, 114, 117, 120, 121, 123, 128, 128, 129, 130, 144, 150, 156, 159, 160, 163, 166, 170, 182, 186, 187, 188, 190, 193, 197, 215, 218, 221, 244, 245, 274, 290, 292, 298, 299, 310, 316, 336, 340, 345, 368, 368, 380, 383, 383, 390, 418, 465, 512, 518, 522, 555, 556, 559, 559, 565, 568, 587, 608, 655], "ζ = 3/4*": [55, 61, 87, 91, 92, 101, 105, 109, 116, 118, 125, 126, 126, 128, 130, 140, 143, 147, 149, 157, 157, 160, 170, 173, 174, 175, 178, 186, 192, 192, 209, 211, 213, 230, 238, 253, 277, 284, 287, 302, 310, 317, 320, 341, 345, 351, 362, 365, 376, 377, 392, 397, 434, 442, 521, 522, 540, 544, 547, 559, 565, 577, 578, 605, 606, 631], "ζ = 3/2": [91, 91, 97, 97, 107, 107, 112, 112, 115, 115, 116, 116, 120, 120, 127, 127, 146, 146, 154, 154, 163, 163, 169, 169, 173, 173, 182, 182, 184, 184, 199, 199, 211, 211, 237, 237, 297, 297, 304, 304, 311, 311, 332, 332, 343, 343, 351, 351, 384, 384, 393, 393, 438, 438, 534, 534, 552, 552, 553, 553, 575, 575, 595, 595, 603, 603]}}, "density_of_states": {"bin_width_cm-1": 40, "percent_of_modes": [0, 3, 13, 16, 14, 7, 2, 9, 7, 8, 1, 2, 1, 8, 6, 3, 0]}, "mean_frequency_cm-1": 280, "mean_frequency_by_element_cm-1": {"Sr": 144, "Ni": 153, "Ir": 195, "O": 383}, "debye_temperature_of_the_mean_frequency_K": 537, "widest_gap_cm-1": 47, "branch_groups": [{"branches": 36, "range_cm-1": [0, 259], "kinetic_energy_percent": {"Sr": 49, "O": 21, "Ni": 16, "Ir": 13}}, {"branches": 16, "range_cm-1": [268, 399], "kinetic_energy_percent": {"O": 94}}, {"branches": 2, "range_cm-1": [418, 465], "kinetic_energy_percent": {"O": 96}}, {"branches": 12, "range_cm-1": [512, 655], "kinetic_energy_percent": {"O": 95}}], "zero_point_energy_meV_per_atom": 52.1, "vibrational_free_energy_meV_per_atom": {"50 K": 52, "100 K": 50, "200 K": 37, "298 K": 16, "600 K": -87, "1000 K": -281}, "vibrational_entropy_J_per_K_mol_atoms": {"50 K": 1.7, "100 K": 6.7, "200 K": 16.6, "298 K": 24.4, "600 K": 40.1, "1000 K": 52.5}, "isochoric_heat_capacity_J_per_K_mol_atoms": {"50 K": 4.2, "100 K": 10.6, "200 K": 17.7, "298 K": 20.9, "600 K": 23.8, "1000 K": 24.5}, "isochoric_specific_heat_at_298_K_J_per_g_K": 0.377, "mean_on_site_force_constant_N_per_m": {"Sr": 118, "Ni": 97, "Ir": 656, "O": 159}, "rms_displacement_along_one_axis_at_298_K_Å": {"Sr": 0.077, "Ni": 0.095, "Ir": 0.056, "O": 0.087}, "rms_displacement_along_one_axis_at_0_K_Å": {"Sr": 0.039, "Ni": 0.047, "Ir": 0.026, "O": 0.058}, "rms_displacement_by_axis_at_298_K_Å": {"Sr": {"c": 0.079, "perpendicular to c": 0.076}, "Ni": {"c": 0.082, "perpendicular to c": 0.1}, "Ir": {"c": 0.054, "perpendicular to c": 0.057}, "O": {"c": 0.09, "perpendicular to c": 0.086}}}, "measured": ["Measured: heat capacity 254 J/(mol K) (rhombohedral K4CdCl6-type spin chain, powder, 300 K, PPMS calorimetry)."], "ground_state": {"method": "r²SCAN+U", "program": "dft", "energy_above_hull_meV_per_atom": 10, "magnetic_order": "ferrimagnetic", "kind_of_order_is_decided_in_this_method": false}, "notes_on_the_results": {"notes": ["With so small a gap the electrons are smeared by 0.15 eV, as a metal's are, which can put some of them across it.", "The band gap in r²SCAN+U is too small for Born charges, so the LO–TO splitting is left out near Γ, and the top of each band of modes may be too low. So may the highest frequency, and any gap between the bands may be too wide or not be real.", "The zone's boundary is listed only where a wave doubles the cell. The softest mode there has 45% of its kinetic energy on Sr, 26% on Ir, 15% on Ni and 14% on O, and moves the atoms mostly perpendicular to c.", "It's calculated as a metal, without LO–TO splitting, so if the real crystal has a gap, the top of each band of modes may be too low.", "The remaining notes are on the crystal's structure and ground state.", "The magnetic order is undecided, since the lowest states are too close to rank with confidence.", "The gap depends on the order: in r²SCAN+U and on the same k-points, another state, with opposed spins and no net moment, has a gap that is 0.11 eV wider.", "In its magnetic order, a distortion strains the crystal by up to 1.0% and shifts atoms by up to 0.06 Å, which is averaged out in the structure that is given.", "The crystal has moments on Ir, which has no U, and in our tests on such compounds so narrow a gap in r²SCAN+U was typically a seventh of HSE06's."]}, "run_times": {"this_property": ["r²SCAN+U single point, 161 runs (spin-polarised): from 22 s (22 atoms, 128 k-points) to 5.7 min (44 atoms, 4×4×4 k-mesh) on 16 vCPUs, summing to 5.5 h.", "phonopy, phonon spectrum and thermal properties from given force constants (22 atoms): 2 s on 4 vCPUs (AMD EPYC).", "phonopy, phonon density of states from given force constants (22 atoms): 1 s on 4 vCPUs (AMD EPYC).", "phonopy, phonon dispersion from given force constants (22 atoms): 1 s on 4 vCPUs (AMD EPYC).", "Together these used 88 vCPU-hours."]}}